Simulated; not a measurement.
{"formula": "Ca2ZnN2", "space_group": "I4/mmm", "property": "point defect", "of": {"defect": "interstitial H"}, "method": {"name": "HSE06 supercell at one k-point, with the atoms held where r²SCAN left them after a search in PBEsol, and corrected for its size", "program": "VASP 6.6.1, with our DFT code for the band gap and the permittivities, and pydefect 0.10.1 for the correction", "known_error": "Hydrogen's levels were 0.09 eV from measured ones on average in eight semiconductors."}, "notes": ["Charges from +1 to −1 were calculated, in a supercell of 60 atoms whose images lie 10.1 Å apart. There, at one mean-value k-point, away from Γ, VASP relaxed ten defect structures with PBEsol, and then, with r²SCAN, the best at each charge that the defect held. A relaxation stops, often at its first step in the second functional, once it is predicted to gain under 4 meV more in the first or 8 meV in the second, and that gain is counted. One that runs out of steps may have up to 50 meV left. The size correction (after Kumagai and Oba) uses a static permittivity of 14.0 to 14.1 by axis.", "Only its likeliest places were calculated, so a lower one may have been missed. Only the nearest neighbours are listed, so longer bonds may be left out."], "structure": {"cell": {"a": 3.571, "c": 12.503}, "sites": [["Ca", "4e", 0, 0, 0.3369], ["Zn", "2a", 0, 0, 0], ["N", "4e", 0, 0, 0.1456]], "relaxed_in": "r²SCAN", "starting_structure": "a measured one from the Crystallography Open Database"}, "values": {"host_band_gap_eV": 1.65, "stable_charges": [1, -1], "transition_levels": [{"charges": "+1/-1", "above_valence_band_eV": 1.21, "below_conduction_band_eV": 0.44}]}, "ground_state": {"method": "r²SCAN", "program": "our DFT code", "energy_above_hull_meV_per_atom": 0, "magnetic_order": "none"}, "notes_on_the_results": {"notes": ["VASP then ran HSE06 on two of the defect's structures and on the perfect cell, with the atoms held. Those are the states that were stable in r²SCAN or might become so, and the hybrid hasn't tested any other charge. The valence-band top is the perfect cell's highest level, moved by r²SCAN's step from its k-point to the true top, and the gap of 1.6 eV is HSE06's by our DFT code.", "As the Fermi level rises through the gap, the defect's charge goes from +1 to −1. (+1/−1) lies 1.21 eV above the valence-band top and 0.44 eV below the conduction-band bottom. It takes more than one electron at once (negative U), and there the charge 0 lies 0.36 eV higher by a hydrogen-like estimate.", "Counting from the valence-band top, the study from r²SCAN's energies, in the same gap, has (+1/−1) at 1.13 eV.", "At a charge of +1, it has 1 N at 1.05 Å. At a charge of −1, it has 2 Zn at 2.02 Å and 2 Ca at 2.10 Å.", "The remaining notes are on the crystal's structure and ground state.", "At its size, the gap in r²SCAN is typically 20 to 40% too narrow, by our tests, and can be under half the real one."]}, "run_times": {"this_property": ["Our DFT code, r²SCAN single point (5 atoms, 147 k-points): 5 s on 4 vCPUs (AMD EPYC).", "Our DFT code, HSE06 single point with band energies (5 atoms, 243 k-points, bands at 4 k-points): 34 s on 16 vCPUs (AMD EPYC).", "Our DFT code, r²SCAN single point with band energies (5 atoms, 243 k-points, bands at 4 k-points): 5 s on 4 vCPUs (AMD EPYC).", "Our DFT code, r²SCAN DFPT Γ-point phonons, permittivity and Born charges with their ground state (5 atoms, 288 k-points, further k-points of its own for the field's response): 30 s on 4 vCPUs (Intel Xeon 6975P-C).", "pydefect, finite-size charge corrections, 12 runs: 2 to 4 s each on 4 vCPUs, summing to 26 s.", "Its runs, timed or not, include those on the perfect crystal, and the semilocal search for the defect's structures."]}}